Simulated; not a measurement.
{"formula": "AlVO3", "space_group": "P-1", "property": "phonon spectrum", "method": {"name": "harmonic phonons by finite displacements in r²SCAN+U", "program": "The DFT code for the forces and phonopy 4.13 for the interpolation, with our own scripts for the force constants and sums", "known_error": "In our tests of r²SCAN on magnetic insulators, mostly with a U, the highest optical frequency at Γ, without any longitudinal shift, was typically 1% from the measured one and at worst 35% (17 crystals), and the entropy, which lacks the spins' part, up to 22% too low (4)."}, "notes": ["The force constants are from frozen waves at 8 distinct wavevectors, on a superlattice that is at least 9 Å across.", "The LO–TO splitting is from Born charges and ε∞ found by perturbation theory with PBEsol+U, on the crystal as relaxed in PBEsol+U, with a U of 2.4 eV on V, so the longitudinal modes and the highest frequency are less sure than the rest.", "The optical frequencies at Γ are without the shift of the longitudinal modes.", "On a superlattice under 10 Å across the displacements may be off by 5% or more, since it has few of the long waves on which they rest.", "The sums over the modes are given whether or not the crystal survives to each temperature, and leave out anharmonicity, thermal expansion and the spins' part.", "An instability between the calculated wavevectors could be missed, as could a weak one to a uniform strain.", "The Debye temperature is that of a Debye spectrum with the same mean frequency, and can lie far from the usual one, which rests on the sound waves.", "The dispersion's lines are in the reciprocal axes of the conventional cell, and run from Γ up to the wave that doubles the primitive cell. A point with * is interpolated, which is least sure for the lowest branches, and can make a real mode imaginary. At ζ = 0 the longitudinal modes have their shift for that direction. On a superlattice under 10 Å across, a low mode with * can be off by half or more, as one was in our test of HfVGe.", "Wavevectors q are in the reciprocal axes of the conventional cell.", "The remaining notes are on the crystal's structure and ground state.", "The crystal's structure is within 0.1 Å of space group R-3.", "In our tests on oxides, the gap in r²SCAN with a U missed measured ones by 0.5 eV on average, and was about as often too wide as too narrow.", "r²SCAN+U can choose the wrong magnetic order, or give one to a crystal that really has none.", "With a U, an order of the d orbitals can distort a crystal far more than it really does."], "caution": "Some of these results are doubtful; see the notes after them.", "values": {"has_imaginary_modes": false, "highest_frequency_cm-1": 799, "optical_frequencies_at_gamma_cm-1": [245, 246, 278, 288, 337, 337, 345, 348, 357, 374, 382, 396, 407, 468, 481, 504, 508, 510, 516, 536, 582, 587, 599, 650, 678, 683, 739], "highest_longitudinal_frequency_at_gamma_cm-1": 786, "frequencies_at_zone_boundary_cm-1": {"q = (1/2, 1/2, 0)": [155, 183, 196, 203, 240, 261, 332, 335, 339, 344, 353, 380, 398, 407, 408, 428, 449, 455, 469, 492, 508, 523, 558, 564, 603, 624, 696, 703, 729, 761], "q = (1/2, 0, 0)": [161, 199, 222, 238, 253, 271, 272, 313, 315, 348, 352, 378, 384, 389, 409, 422, 434, 436, 484, 515, 543, 549, 576, 577, 604, 652, 656, 705, 729, 739], "q = (1/2, 1/2, 1/2)": [171, 176, 206, 242, 246, 257, 282, 316, 327, 327, 353, 356, 380, 400, 405, 425, 434, 442, 498, 504, 535, 558, 571, 578, 610, 647, 669, 708, 715, 738], "q = (0, 0, 1/2)": [173, 177, 178, 181, 227, 293, 307, 318, 320, 342, 356, 382, 388, 398, 420, 433, 457, 469, 487, 491, 511, 523, 603, 607, 607, 625, 645, 670, 763, 799], "q = (0, 1/2, 1/2)": [174, 203, 223, 236, 252, 270, 272, 310, 320, 330, 349, 353, 382, 389, 406, 418, 428, 445, 483, 518, 548, 560, 576, 580, 598, 641, 647, 705, 720, 754], "q = (0, 1/2, 0)": [176, 183, 195, 212, 244, 246, 330, 335, 344, 348, 366, 375, 377, 394, 418, 439, 445, 447, 483, 484, 516, 516, 566, 570, 605, 624, 688, 705, 741, 745], "q = (1/2, 0, 1/2)": [178, 180, 192, 202, 250, 250, 327, 329, 347, 348, 375, 382, 386, 411, 419, 422, 452, 453, 475, 494, 508, 516, 561, 570, 607, 610, 698, 706, 746, 748]}, "dispersion_cm-1": {"(ζ, 0, 0)": {"ζ = 0": [0, 0, 0, 245, 278, 288, 306, 337, 337, 345, 348, 374, 382, 396, 402, 407, 468, 487, 504, 508, 510, 534, 557, 586, 587, 649, 678, 683, 739, 760], "ζ = 1/4*": [103, 114, 197, 233, 244, 278, 298, 310, 334, 352, 361, 370, 384, 398, 419, 436, 447, 462, 483, 511, 524, 544, 557, 572, 606, 640, 663, 698, 737, 752], "ζ = 1/2": [161, 199, 222, 238, 253, 271, 272, 313, 315, 348, 352, 378, 384, 389, 409, 422, 434, 436, 484, 515, 543, 549, 576, 577, 604, 652, 656, 705, 729, 739]}, "(0, ζ, 0)": {"ζ = 0": [0, 0, 0, 245, 263, 278, 288, 337, 340, 345, 348, 363, 374, 396, 407, 409, 468, 495, 508, 510, 516, 534, 572, 587, 590, 646, 678, 683, 739, 744], "ζ = 1/4*": [93, 106, 178, 226, 264, 272, 290, 313, 337, 355, 356, 372, 388, 408, 414, 423, 444, 475, 491, 496, 512, 531, 564, 577, 607, 634, 684, 698, 733, 749], "ζ = 1/2": [176, 183, 195, 212, 244, 246, 330, 335, 344, 348, 366, 375, 377, 394, 418, 439, 445, 447, 483, 484, 516, 516, 566, 570, 605, 624, 688, 705, 741, 745]}, "(0, 0, ζ)": {"ζ = 0": [0, 0, 0, 245, 247, 278, 288, 337, 338, 345, 350, 374, 379, 396, 407, 425, 468, 482, 508, 509, 510, 534, 582, 587, 597, 634, 678, 683, 739, 786], "ζ = 1/4*": [94, 99, 174, 242, 246, 249, 278, 312, 321, 359, 372, 381, 385, 405, 411, 425, 458, 476, 496, 510, 516, 518, 585, 598, 604, 630, 666, 676, 752, 792], "ζ = 1/2": [173, 177, 178, 181, 227, 293, 307, 318, 320, 342, 356, 382, 388, 398, 420, 433, 457, 469, 487, 491, 511, 523, 603, 607, 607, 625, 645, 670, 763, 799]}}, "density_of_states": {"bin_width_cm-1": 40, "percent_of_modes": [0, 0, 1, 2, 4, 7, 6, 6, 9, 10, 9, 7, 7, 6, 6, 5, 3, 5, 6, 1]}, "mean_frequency_cm-1": 436, "mean_frequency_by_element_cm-1": {"Al": 412, "V": 297, "O": 490}, "debye_temperature_of_the_mean_frequency_K": 837, "widest_gap_cm-1": 0, "zero_point_energy_meV_per_atom": 81.1, "vibrational_free_energy_meV_per_atom": {"50 K": 81, "100 K": 81, "200 K": 76, "298 K": 66, "600 K": 1, "1000 K": -138}, "vibrational_entropy_J_per_K_mol_atoms": {"50 K": 0.2, "100 K": 1.6, "200 K": 7.1, "298 K": 13.0, "600 K": 27.3, "1000 K": 39.2}, "isochoric_heat_capacity_J_per_K_mol_atoms": {"50 K": 0.7, "100 K": 4.1, "200 K": 12.3, "298 K": 17.3, "600 K": 22.6, "1000 K": 24.0}, "isochoric_specific_heat_at_298_K_J_per_g_K": 0.687, "mean_on_site_force_constant_N_per_m": {"Al": 302, "V": 316, "O": 250}, "rms_displacement_along_one_axis_at_298_K_Å": {"Al": 0.058, "V": 0.056, "O": 0.064}, "rms_displacement_along_one_axis_at_0_K_Å": {"Al": 0.042, "V": 0.037, "O": 0.05}, "rms_displacement_by_axis_at_298_K_Å": {"Al": {"a": 0.057, "b": 0.058, "c": 0.059}, "V": {"a": 0.055, "b": 0.056, "c": 0.056}, "O": {"a": 0.063, "b": 0.062, "c": 0.065}}}, "structure": {"cell": {"a": 4.886, "b": 4.891, "c": 5.285, "alpha": 90.08, "beta": 116.94, "gamma": 119.83}, "sites": [["Al", "2i", 0.1996, 0.3505, 0.05], ["V", "2i", 0.2041, 0.8486, 0.5552], ["O", "2i", 0.0057, 0.0579, 0.2398], ["O", "2i", 0.2865, 0.7311, 0.236], ["O", "2i", 0.3254, 0.5558, 0.7629]], "relaxed_in": "r²SCAN+U (U = 1 eV on V)", "starting_structure": "a calculated one from the Materials Project"}, "ground_state": {"method": "r²SCAN+U", "program": "dft", "energy_above_hull_meV_per_atom": 24, "magnetic_order": "antiferromagnetic", "kind_of_order_is_decided_in_this_method": false}, "notes_on_the_results": {"notes": ["The zone's boundary is listed only where a wave doubles the cell. The softest mode there has 47% of its kinetic energy on V, 35% on O and 17% on Al. O moves furthest.", "The spectrum has no gap wider than 6 cm⁻¹.", "The forces are those of its calculated antiferromagnetic order at 0 K.", "Its d or f orbitals are ordered, and how its modes split depends on which of their states the search found.", "The remaining notes are on the crystal's structure and ground state.", "The crystal's relaxation began in space group R-3 with 10 atoms in the primitive cell, and didn't keep that symmetry.", "Learned potentials relaxed some other structures of this formula and put them higher, and DFT didn't calculate them, so one may still be lower.", "The magnetic order is undecided, since the states that were compared may fill their orbitals differently."]}, "run_times": {"this_property": ["r²SCAN+U single point, 145 runs (spin-polarised): from 20 s (20 atoms, 192 k-points) to 90 s (40 atoms, 96 k-points) on 16 vCPUs (AMD EPYC), summing to 2.2 h.", "PBEsol+U single point, 4 runs (20 atoms, spin-polarised): from 7 s (32 k-points, light settings) to 13 s (60 k-points) on 4 vCPUs (AMD EPYC), summing to 41 s.", "PBEsol+U single point (20 atoms, 200 k-points, spin-polarised): 16 s on 16 vCPUs (AMD EPYC).", "PBEsol+U search for the lowest filling of the orbitals, 2 runs (20 atoms, 18 k-points, spin-polarised, light settings): 5 to 36 s each on 4 vCPUs (AMD EPYC).", "PBEsol+U relaxation (20 atoms, 60 k-points, spin-polarised, 8 steps): 15 s on 16 vCPUs (AMD EPYC).", "PBEsol+U single point with band energies, 3 runs (20 atoms, 200 k-points, spin-polarised): from 13 s (bands at 15 k-points) to 27 s (bands at 191 k-points) on 16 vCPUs (AMD EPYC), summing to 55 s.", "PBEsol+U DFPT permittivity and Born charges with their ground state (20 atoms, 140 k-points, 192-point k-mesh for the field's response in a reduced basis, spin-polarised): 5.6 min on 16 vCPUs (AMD EPYC).", "phonopy, phonon spectrum and thermal properties from given force constants (10 atoms): 6 s on 4 vCPUs (AMD EPYC).", "phonopy, phonon density of states from given force constants (10 atoms): 4 s on 4 vCPUs (AMD EPYC).", "phonopy, phonon dispersion from given force constants (10 atoms): 1 s on 4 vCPUs (AMD EPYC).", "Together these used 37 vCPU-hours."]}}